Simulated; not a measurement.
{"formula": "CeCu2Cl6", "space_group": "R3", "property": "refractive index and optical absorption", "method": {"name": "r²SCAN+rVV10 by independent particles, moved to HSE06's gap, without excitons, local fields, phonons or spin–orbit coupling", "program": "dft", "known_error": "In our tests on 54 crystals with direct gaps over 1.2 eV, it missed the refractive index measured below the gap by 3% on average, while Abbe numbers were about a quarter too high, and absorption near the edge was often only half the measured."}, "notes": ["The onsets share the error of HSE06's gap. In our three tests on gaps that end in an empty f level, HSE06 without spin–orbit coupling lay 0 to 1.1 eV above the measured optical gap.", "Coordinates of k are in the reciprocal axes of the conventional cell.", "The remaining notes are on the crystal's structure and ground state.", "r²SCAN binds monovalent Cu in halides too weakly against divalent Cu and the metal, by 0.3 to 0.5 eV for each Cu atom in our tests against measurement. So it makes the real CuCl, CuBr and CuI unstable, and halides with less Cu too stable.", "r²SCAN+rVV10 puts Cu's and Ag's filled d levels too high, so such a compound's gap is typically 1 to 2 eV too narrow, and can close."], "caution": "Some of these results are doubtful; see the notes after them.", "values": {"refractive_index_at_long_wavelengths": 2.28, "electronic_permittivity": 5.2, "refractive_index_at_589_nm": 2.93, "refractive_index_at_589_nm_by_polarisation": {"across c": 2.89, "along c": 3.04}, "birefringence_at_long_wavelengths": 0.342, "birefringence_at_589_nm": 0.152, "abbe_number": null, "onset_of_direct_absorption_at_1_per_μm_eV": 1.81, "onset_above_band_gap_eV": 0.1, "onset_of_direct_absorption_at_10_per_μm_eV": 1.9, "direct_absorption_at_589_nm_per_μm": 21, "efficiency_of_an_ideal_solar_cell_0.5_μm_thick_by_direct_absorption_percent": 24.2}, "structure": {"cell": {"a": 6.46, "c": 18.313}, "sites": [["Ce", "3a", 0, 0, 0], ["Cu", "3a", 0, 0, 0.2597], ["Cu", "3a", 0, 0, 0.4106], ["Cl", "9b", -0.0117, 0.3302, 0.9159], ["Cl", "9b", 0.0068, 0.6753, 0.7534]], "relaxed_in": "r²SCAN+rVV10", "starting_structure": "a calculated one from the Alexandria database"}, "ground_state": {"method": "r²SCAN+rVV10", "program": "dft", "energy_above_hull_meV_per_atom": 84, "magnetic_order": "none"}, "notes_on_the_results": {"notes": ["Every transition is moved up by 1.13 eV, which makes the least direct gap 1.75 eV, as in HSE06. The band gap in HSE06 is 1.72 eV, and without phonons nothing is absorbed between the two.", "The transition across r²SCAN+rVV10's least direct gap, at a point near k = (0, 0, 0.67), is forbidden or nearly so: its Kane energy 2|p|²/m is under 0.01 eV. No transition at that point up to 3.0 eV higher has a mean Kane energy of 1 eV.", "The polarisations' onsets lie close together: their spread, from where one reaches 1 per μm to where all do, is 0.07 eV.", "Up to 9 eV, the mean ε₂, smoothed by 0.1 eV, has 5 peaks, of which the lowest in energy and the most prominent are 8.8 at 2.3 eV, 3.1 at 5.3 eV, 3.5 at 5.9 eV and 3.4 at 7.8 eV.", "Light of 589 nm lies above the direct gap, so the index there is the real part of a complex one, which we haven't tested and which can change fast with the wavelength. The mean index doesn't rise from 656 nm to 486, where it is 3.78 and 0.77, so it has no Abbe number.", "Sunlight (AM1.5G) offers 22.0 mA/cm² above the band gap of 1.72 eV, of which a film 500 nm thick on a mirror, with no reflection at its front, absorbs 18.6. With only the radiative loss of a perfect absorber with that gap, a film's efficiency would be 24.2%. That is as uncertain as the absorption near the edge.", "The shift exceeds the gap that it corrects, so the strength of the absorption near the edge is uncertain. Local fields would lower the index and the absorption most for light polarised perpendicular to its layers. In our tests on four layered semiconductors, that index less the one within the layers was 0.2 to 0.6 too high, so a large birefringence may be half the real one, and a small one many times too small or of the wrong sign. r²SCAN+rVV10 misplaces the f levels of Ce, so the transitions from or to them are unreliable.", "Spin–orbit coupling, which is left out, narrows the least direct gap by 0.21 eV, and may move the onsets by as much."]}, "run_times": {"this_property": ["HSE06 single point with band energies (9 atoms, 81 k-points, bands at 4 k-points): 2.1 min on 16 vCPUs (Intel Xeon).", "r²SCAN+rVV10 single point with independent-particle optics (9 atoms, 196 k-points, 99 bands, k·p interpolation between the k-points): 64 s on 4 vCPUs (Intel Xeon).", "r²SCAN+rVV10 single point with independent-particle optics (9 atoms, 196 k-points, 1 k-point for the optics, 26 empty bands): 96 s on 4 vCPUs (Intel Xeon).", "Together these used 44 vCPU-minutes."]}}